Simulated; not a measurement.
{"formula": "Ta3Mn8Zn", "space_group": "P3m1", "property": "altermagnetism and spin splitting", "method": {"name": "r²SCAN", "program": "dft", "known_error": "Its classing of a given order agreed with a second analysis for all 137 antiferromagnets in our tests, so it is as sure as the calculated order and structure."}, "notes": ["The values leave out spin–orbit coupling.", "The remaining notes are on the crystal's structure and ground state.", "A non-collinear magnetic order, of which none was calculated, may be lower.", "r²SCAN can give a metal moments that are too large, or that the real one lacks, and can choose the wrong order."], "caution": "The crystal's structure or ground state is in some doubt; see the notes after the results.", "structure": {"cell": {"a": 4.942, "c": 7.901}, "sites": [["Ta", "1a", 0, 0, 0], ["Ta", "1a", 0, 0, 0.3596], ["Ta", "1b", "1/3", "2/3", 0.5059], ["Mn", "1c", "2/3", "1/3", 0.4297], ["Mn", "1c", "2/3", "1/3", 0.929], ["Mn", "3d", 0.495, 0.505, 0.1804], ["Mn", "3d", 0.8388, 0.1612, 0.6818], ["Zn", "1b", "1/3", "2/3", 0.8702]], "relaxed_in": "r²SCAN", "starting_structure": "a calculated one, made by putting other elements into a structure from the Materials Project or the Crystallography Open Database and relaxing it with the learned potential PET-OMat"}, "values": {"is_altermagnet": false, "largest_spin_moment_within_a_sphere_μB": 2.73}, "ground_state": {"method": "r²SCAN", "program": "dft", "energy_above_hull_meV_per_atom": 72, "magnetic_order": "antiferromagnetic"}, "notes_on_the_results": {"notes": ["In the calculated order, spins are opposed in 2/3 of the Mn4–Mn4 pairs at 2.39 Å and in 2/3 of the Mn3–Mn3 pairs at 2.40 Å. An element's sites are numbered as they come in the structure. The real crystal's pattern can be another.", "It isn't an altermagnet, since a translation takes one spin's atoms to the other's, which makes the two spins' bands the same at every k-point. None of the orders that were searched is one.", "The remaining notes are on the crystal's structure and ground state.", "In its magnetic order, a distortion strains the crystal by up to 1.4% and shifts atoms by up to 0.09 Å, which is averaged out in the structure that is given."]}}